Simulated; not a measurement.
{"formula": "BaTiO3", "space_group": "P4mm", "property": "point defect", "of": {"defect": "Al on Ti's site"}, "method": {"name": "r²SCAN supercell at one k-point, searched from several starting structures in PBEsol, relaxed in VASP, given its energies by single points in our DFT code, corrected for its size, and set against HSE06's band edges, with VASP's changes of energy in a larger supercell of 130 atoms", "program": "VASP 6.6.1 for the supercells' structures, with our DFT code for their energies, our DFT code for the band edges and the permittivity, and pydefect 0.10.1 for the correction", "known_error": "Twenty-four acceptors' levels were 0.26 eV from measured ones on average, and mostly too deep, and localised holes were up to 0.8 eV too deep; formation energies were 0.5 eV off for Schottky and Frenkel pairs, nearly all in halides, and a like calculation of neutral oxygen vacancies was 0.8 eV off; those tests had no larger supercell, with which 21 acceptors' error fell from 0.22 to 0.16 eV. All those tests but the oxygen vacancies' had VASP's energies for the supercells, and not our DFT code's. The cells weren't relaxed again in our DFT code, which would usually change the energies only slightly. A capture's relaxation and emission peak are more sensitive to that."}, "notes": ["The remaining notes are on the crystal's structure and ground state.", "The gap in r²SCAN is typically 20 to 30% too narrow, by our tests."], "caution": "Some of these results are doubtful; see the notes after them.", "structure": {"cell": {"a": 3.972, "c": 4.113}, "sites": [["Ba", "1a", 0, 0, 0], ["Ti", "1b", 0.5, 0.5, 0.4819], ["O", "1b", 0.5, 0.5, 0.0391], ["O", "2c", 0.5, 0, 0.5222]], "relaxed_in": "r²SCAN", "starting_structure": "a measured one from the Crystallography Open Database"}, "values": {"host_band_gap_eV": 3.31, "stable_charges": [1, 0, -1], "transition_levels": [{"charges": "+1/0", "above_valence_band_eV": null, "below_conduction_band_eV": null}, {"charges": "0/-1", "above_valence_band_eV": 0.6, "below_conduction_band_eV": 2.71, "kind": "hole localised at the defect"}], "formation_energy_with_fermi_level_at_valence_band_top_eV": {"+1": 1.0, "0": 1.6, "-1": 2.2}, "formation_energy_with_fermi_level_in_mid_gap_eV": 0.54, "growth_for_these_energies": {"favours_the_defect": "most", "chemical_potentials_from_elements_at_0_K_eV": {"Al": -7.01, "Ti": -8.86}, "in_equilibrium_with": ["O₂ gas at 1000 K and 1 bar", "solid BaAl₂O₄ from the Materials Project", "solid Ba₂TiO₄ from the Materials Project"]}, "unpaired_electrons": {"+1": 0, "0": 1, "-1": 0}, "capture_of_a_carrier": {"charge_before": 0, "captures": "electron", "zero_phonon_line_eV": 2.71, "relaxation_energy_eV": 0.93, "mean_phonon_energy_meV": 54, "huang_rhys_factor": 17.2, "classical_barrier_to_nonradiative_capture_eV": 0.85, "emission_peak_if_radiative_eV": 1.78, "emission_width_at_300_K_eV": 0.6}}, "ground_state": {"method": "r²SCAN", "program": "our DFT code", "energy_above_hull_meV_per_atom": 0, "magnetic_order": "none"}, "notes_on_the_results": {"notes": ["By its imaginary polar vibration the perfect crystal would distort at 0 K, and these numbers are for the undistorted form.", "Charges from +1 to −1 were calculated, in a supercell of 60 atoms whose images lie 9.8 Å apart. There, at one mean-value k-point, away from Γ, VASP relaxed nine defect structures with PBEsol, and then, with r²SCAN, the best at each charge that the defect held. A relaxation stops, often at its first step in the second functional, once it is predicted to gain under 4 meV more in the first or 8 meV in the second, and that gain is counted. One that runs out of steps may have up to 50 meV left. The size correction (after Kumagai and Oba) uses a static permittivity taken as 21 to over 200 by axis. In our DFT code's perturbation theory with r²SCAN a polar vibration is imaginary, at 129i cm⁻¹, so the crystal has no static permittivity of its own, and that vibration is taken as real and very soft.", "Aligned by the mean electrostatic potential, HSE06's valence-band top lies 0.71 eV below r²SCAN's, and its conduction-band bottom 0.42 eV above r²SCAN's, whose gap is 2.18 eV with the supercell's settings. Unless it is said below, a deep level stays put while those edges move, so its depth changes by that edge's shift.", "The formation energies and levels are from single points in our DFT code with r²SCAN, at the same k-point, on the structures that VASP relaxed: the perfect cell's and the defect's at charges of +1 and −1, and also as the trapped hole distorts it. The elements' energies are our DFT code's too, as the chemical potentials are. The structures, the spins, the orbitals that decide which states count, the changes in the larger supercell and the relaxation that follows a capture are VASP's. So are r²SCAN's own gap and band edges above, and the energy by which the perfect crystal traps a carrier, which therefore compares only roughly with the energies here.", "With r²SCAN, VASP also relaxed the states that are stable or nearly so in a larger supercell, of 130 atoms whose images lie 12.6 Å apart, and corrected them likewise. That changed their energies by 0.00 eV at +1, −0.03 eV at 0 with the hole trapped and +0.06 eV at −1. The results include those changes, while the structures, the relaxation that follows a capture and any other state's energy are the first cell's. Counting from the valence-band top, the first cell alone gave (+1/−1) at 0.57 eV.", "The level (+1/0) isn't settled, since if the localised hole comes out too deep, it comes out too near the valence band. The crossing (+1/−1) doesn't depend on that, and lies 0.60 eV above the valence-band top. At the level (0/−1) the hole is localised on a single O (one with 1 Al, 4 Ba and 1 Ti neighbours). Its energy is taken from the orbital that it empties, in the distorted cell with that orbital filled, since r²SCAN would spread it out, and moves with the valence-band top from r²SCAN to HSE06.", "At a charge of −1, it has 6 O at 1.93 to 2.22 Å, where Ti had 6 O at 1.82 to 2.29 Å. At a charge of +1, it has 6 O at 1.80 to 2.05 Å, where Ti had 5 O at 1.82 to 1.99 Å, and lies 0.5 Å off the site. At a charge of 0 the defect has the localised hole. 69% of its orbital is on one O, with 14% in all on two more O nearby. The first O's bond to Al, of 1.93 Å, shortens by 0.01 Å, its bond to Ti, of 2.09 Å, lengthens by 0.35 Å, and its 4 bonds to Ba, of 2.79 Å, lengthen by 0.03 Å. The O moves 0.19 Å relative to those neighbours.", "At a charge of 0 the defect can capture an electron from the conduction-band bottom, which frees 2.71 eV. The atoms then move, by 2.1 amu^½ Å in mass-weighted distance, and give 0.93 eV to phonons, so the emission peaks at 1.78 eV. Of that relaxation, 0.37 eV is the correction for the cell's size, mostly for the ions' polarisation beyond it. The motion and its forces are only those within the cell. By the forces that set off that motion, the phonons' mean energy is 54 meV, and so the Huang–Rhys factor is 17. That makes the band 0.53 eV wide at half its height in the cold, and 0.60 eV at 300 K. The two states' parabolas cross 0.85 eV up, which is the classical barrier to capture without light. Any error in HSE06's gap passes into these energies. Stiff modes rule the phonons' mean energy, so the Huang–Rhys factor is a lower bound. In our tests in GaN, this method's emission peaks were 0.15 to 0.9 eV too low.", "By this method a hole also traps itself in the perfect crystal, by perhaps 0.20 eV, so no more than the rest of its depth binds it to the defect.", "These numbers aren't settled, and are only for information. Counted from the valence-band top, the runs put the level (+1/0) at 0.60 eV.", "O₂ is taken as no richer than at 1000 K and 1 bar, and all else is at 0 K. With the Fermi level less than 1.11 eV below the conduction-band bottom its energy is below zero, so it would form until it had pushed the Fermi level back.", "The charge 0 is stable by only 0.01 eV, which is within this method's error, so it may not be stable at all. This Al has no valence electron left to give once the defect's charge is −1, so at +1 the further holes are on the host's atoms, some of which may have formed a new bond. Only the nearest neighbours are listed, so longer bonds may be left out. In such a compound of Ti, HSE06's gap may be too wide as well as too narrow, and the levels' depths err with it. The edges' error also passes into the formation energies of charged states, and of those with a shallow or localised carrier.", "Another form of this crystal is 2 meV per atom lower, so this one may be unstable to a distortion that this supercell can't hold."]}, "run_times": {"this_property": ["Our DFT code, r²SCAN single point, 5 runs: from 5 s (5 atoms, 128 k-points) to 30 s (60 atoms, 1 k-point, charged cell) on 4 vCPUs, summing to 90 s.", "Our DFT code, HSE06 single point (5 atoms, 128 k-points): 11 s on 16 vCPUs (AMD EPYC).", "Our DFT code, r²SCAN single point with band energies, 2 runs (5 atoms, 250 k-points): 5 s (bands at 4 k-points) and 15 s (bands at 22 k-points) on 4 vCPUs.", "Our DFT code, r²SCAN DFPT Γ-point phonons, permittivity and Born charges with their ground state (5 atoms, 250 k-points, further k-points of its own for the field's response): 31 s on 4 vCPUs (Intel Xeon).", "pydefect, finite-size charge corrections, 20 runs: 2 to 4 s each on 4 vCPUs, summing to 54 s.", "Its runs, timed or not, include those on the perfect crystal, and any on an element, but not those behind its hull of competing phases."]}}